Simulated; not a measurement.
{"formula": "Sr2ScGaS5", "space_group": "Cmc2_1", "property": "point defect", "of": {"defect": "Sr on Sc's site"}, "method": {"name": "HSE06 supercell at one k-point, with the atoms held where r²SCAN left them after a search in PBEsol, and corrected for its size", "program": "VASP 6.6.1, with our DFT code for the band gap and the permittivities, and pydefect 0.10.1 for the correction", "known_error": "This sort of defect wasn't checked systematically, but donors' levels deeper than 0.1 eV were 0.3 eV from measured ones on average, and anion vacancies' 0.5 eV; it binds localised holes less deeply than our study in r²SCAN, by up to 2 eV in the widest gaps."}, "notes": ["Charges from +1 to −1 were calculated, in a supercell of 54 atoms whose images lie 10.5 Å apart. There, at one mean-value k-point, away from Γ, VASP relaxed ten defect structures with PBEsol, and then, with r²SCAN, the best at each charge that the defect held. A relaxation stops, often at its first step in the second functional, once it is predicted to gain under 4 meV more in the first or 8 meV in the second, and that gain is counted. One that runs out of steps may have up to 50 meV left. The size correction (after Kumagai and Oba) uses a static permittivity of 12.9 to 14.4 by axis.", "This Sr has no valence electron left to give once the defect's charge is −1, so at +1 the further holes are on the host's atoms. Only the nearest neighbours are listed, so longer bonds may be left out.", "The remaining notes are on the crystal's structure and ground state.", "The gap in r²SCAN is typically 20 to 30% too narrow, by our tests."], "caution": "Some of these results are doubtful; see the notes after them.", "values": {"host_band_gap_eV": 2.93, "stable_charges": null, "transition_levels": [{"charges": "+1/-1", "above_valence_band_eV": null, "below_conduction_band_eV": null}]}, "structure": {"cell": {"a": 3.861, "b": 17.436, "c": 12.265}, "sites": [["Sr", "4a", 0, 0.1177, 0], ["Sr", "4a", 0, 0.1299, 0.3634], ["Sc", "4a", 0, 0.2101, 0.6566], ["Ga", "4a", 0, 0.4404, 0.2476], ["S", "4a", 0, 0.0502, 0.6421], ["S", "4a", 0, 0.2919, 0.0191], ["S", "4a", 0, 0.3131, 0.3046], ["S", "4a", 0, 0.3509, 0.678], ["S", "4a", 0, 0.4989, 0.9062]], "relaxed_in": "r²SCAN", "starting_structure": "a calculated one from the Alexandria database"}, "ground_state": {"method": "r²SCAN", "program": "our DFT code", "energy_above_hull_meV_per_atom": 13, "magnetic_order": "none"}, "notes_on_the_results": {"notes": ["VASP then ran HSE06 on four of the defect's structures and on the perfect cell, with the atoms held. Those are the states that were stable in r²SCAN or might become so, and the hybrid hasn't tested any other charge. The valence-band top is the perfect cell's highest level, moved by r²SCAN's step from its k-point to the true top, and the gap of 2.9 eV is HSE06's by our DFT code.", "As the Fermi level rises through the gap, the defect's charge seems to go from +1 to −1. (+1/−1) isn't settled: at a charge of 0, the study in r²SCAN, with self-interaction taken out, traps its hole, and the hybrid binds it less than that study does, and by under 0.6 eV if at all, on a structure from that study. Whatever that state's energy, the charges +1 and −1 cross 0.28 eV above the valence-band top and 2.65 eV below the conduction-band bottom, so the acceptor level is at least that deep. The charge of +1 may not be stable at all, since the state at a charge of 0 may lie lower.", "Counting from the valence-band top, the study from r²SCAN's energies, in the same gap, has (0/−1) at 0.55 eV. That study's energy at a charge of 0 isn't plain r²SCAN's, whose self-interaction tends to spread a carrier. The trapped hole's energy is taken from its orbital, as calculated in the same structure without that carrier.", "At a charge of −1, it has 6 S at 2.82 to 3.03 Å, where Sc had 6 S at 2.47 to 2.79 Å. At a charge of +1, it has 6 S at 2.73 to 2.88 Å and 1 Ga at 3.21 Å, where Sc had 6 S at 2.47 to 2.79 Å, and lies 0.6 Å off the site, and 2 S atoms have moved 0.7 to 0.9 Å off their sites, and two S have formed a bond of 2.14 Å.", "With self-interaction taken out, the study in r²SCAN traps a hole 0.55 eV from the valence-band top, at a charge of 0. Methods can differ by half an eV or more on such a carrier, even on one structure.", "These further numbers aren't settled. A state at a charge of 0 isn't counted, since a carrier is bound less than in r²SCAN with its self-interaction taken out. If it is counted, then by HSE06's own states, at +1, 0 and −1, the metastable (0/−1) lies 0.20 eV above the valence-band top.", "No starting structure put a second hole into the first one's distortion, so a state with two may lie lower than any here, which would deepen its level or add one.", "HSE06 often makes so wide a gap too narrow, by a few tenths of an eV or, in the widest, by over 2 eV, so levels may lie further from one edge or both than is given, and one just inside the true gap may be missed."]}, "run_times": {"this_property": ["Our DFT code, r²SCAN single point (18 atoms, 24 k-points): 8 s on 4 vCPUs (AMD EPYC).", "Our DFT code, HSE06 single point (18 atoms, 24 k-points): 2.7 min on 16 vCPUs (Intel Xeon).", "Our DFT code, r²SCAN single point with band energies (18 atoms, 81 k-points, bands at 4 k-points): 87 s on 4 vCPUs (Intel Xeon).", "Our DFT code, r²SCAN DFPT Γ-point phonons, permittivity and Born charges with their ground state (18 atoms, 40 k-points, further k-points of its own for the field's response): 88 s on 16 vCPUs (AMD EPYC).", "pydefect, finite-size charge corrections, 20 runs: 2 to 4 s each on 4 vCPUs, summing to 53 s.", "Its runs, timed or not, include those on the perfect crystal, and the semilocal search for the defect's structures."]}}